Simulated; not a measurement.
{"formula": "ZnTeO3", "space_group": "Pbca", "property": "large polarons", "method": {"name": "r²SCAN, by Fröhlich's model and Feynman's solution of it, from the band masses, the Born charges and the vibrations at Γ", "program": "dft", "known_error": "In our tests on six simple semiconductors and halides, the electrons' coupling lay within 20% of the value that follows from measurements in five (listed by Devreese, arXiv:cond-mat/0004497) and was half of it in CuCl (whose measured phonon we took from memory), and holes, edges of d or f bands and compounds of Pb, Bi or Po weren't tested."}, "notes": ["Spin–orbit coupling is left out. Where an edge is made of the levels of Te, other than s levels, it can change that carrier's mass severalfold, and the other values change with the mass.", "Masses are in electron masses, at the polar phonons' energy from each band edge, and α is the Fröhlich coupling. The model leaves out short-range forces, which can trap a carrier whatever its α.", "Here k is in the reciprocal vectors of the cell that is given.", "The remaining notes are on the crystal's structure and ground state.", "The gap in r²SCAN is typically 20 to 30% too narrow, by our tests."], "caution": "The crystal's structure or ground state is in some doubt; see the notes after the results.", "values": {"electron_frohlich_coupling": null, "electron_polaron_binding_meV": null, "electron_polaron_mass_m_e": null, "hole_frohlich_coupling": 4.67, "hole_polaron_binding_meV": 225, "hole_polaron_mass_m_e": 9.7, "mean_longitudinal_polar_phonon_meV": 45}, "structure": {"cell": {"a": 6.343, "b": 12.316, "c": 7.375}, "sites": [["Zn", "8c", 0.1208, 0.09, 0.1099], ["Te", "8c", 0.0903, 0.1433, 0.5619], ["O", "8c", 0.0297, 0.5899, 0.1567], ["O", "8c", 0.1561, 0.5649, 0.5364], ["O", "8c", 0.1954, 0.2245, 0.9734]], "relaxed_in": "r²SCAN", "starting_structure": "a measured one from the Crystallography Open Database"}, "ground_state": {"method": "r²SCAN", "program": "dft", "energy_above_hull_meV_per_atom": 0, "magnetic_order": "none"}, "notes_on_the_results": {"notes": ["ε∞ is 4.00 and ε₀ is 11.8, and 1/ε∞ − 1/ε₀, as a mean over directions, is 0.162. The longitudinal polar modes that screen most lie between 16 and 96 meV. One mean stands for them only roughly.", "Electrons, at a point near k = (0.2, 0, 0.4): the conductivity mass is 1.5, and α uses ⟨√m⟩² = 1.4. Summed over the polar modes, α is 3.55, and with a mean phonon of 45 meV the length √(ħ/2mω) is 7.7 Å. The polaron is bound by 168 meV, and its mass is 4.3. With the band's anisotropy, the coupling adds to the polaron's mass, to first order, as α = 4.43 would in a round band. By direction and band, the masses run from about 0.91 to 11 or more, so one mass stands for them only roughly. The conductivity mass and the polaron's mass are unsure, since they depend on how the band is interpolated and averaged between the calculated directions. The band is no ellipsoid, and by a rough estimate its warping could change the polaron's mass by over a fifth. None of these numbers for the electrons counts as a value, since in some directions their band turns back short of the energy at which its mass is fitted, so that the fitted masses jump from one direction to the next, and since in r²SCAN another valley at a point near k = (0.05, 0, 0), or a flat stretch of the band, lies within 0.05 eV of their edge, and the model leaves that out.", "Holes, at a point near k = (0.2, 0, 0.47): the conductivity mass is 2.8, and α uses ⟨√m⟩² = 2.4, over 2 bands. Summed over the polar modes, α is 4.67, and with a mean phonon of 45 meV the length √(ħ/2mω) is 5.9 Å. The polaron is bound by 225 meV, and its mass is 9.7. The bands' mixing, which is left out, would make the polaron heavier. So heavy a carrier, with so short a length, may really be a small polaron, which this model doesn't describe.", "Each band within 0.12 eV of an edge is calculated out to 0.4 Å⁻¹ from it, and interpolated smoothly between the calculated directions. The conductivity mass is from the carriers' mean squared speed in those bands, by Boltzmann's weights. Their kT is set to two fifths of the phonons' energy, so that a parabolic band's current would be carried at that energy.", "For the coupling and the range of masses, a band is taken as a parabola in each direction, which understates α and the polaron's mass where it flattens further out. Where it doesn't reach the phonons' energy, the parabola is fitted where it comes nearest to that, and is rough. In the coupling, a split-off band counts by its Boltzmann factor at 300 K, or is left out if it's over 0.04 eV away and flat in some direction. A polaron's mass is the conductivity mass times the factor that Feynman's whole solution gives for the ellipsoid that best fits its band.", "The remaining notes are on the crystal's structure and ground state.", "Learned potentials relaxed some other structures of this formula and put them higher, and DFT didn't calculate them, so one may still be lower."]}, "run_times": {"this_property": ["r²SCAN DFPT Γ-point phonons, permittivity and Born charges with their ground state (40 atoms, 18 k-points, further k-points of its own for the field's response): 2.5 min on 16 vCPUs (AMD EPYC).", "r²SCAN single point with band energies, 4 runs (40 atoms, 18 k-points): from 9 s (bands at 7 k-points) to 92 s (bands at 197 k-points) on 16 vCPUs (AMD EPYC), summing to 3.0 min.", "r²SCAN single point with band energies, 2 runs (40 atoms, 18 k-points): 15 s (bands at 1 k-point) and 18 s (bands at 4 k-points) on 4 vCPUs (AMD EPYC).", "Together these used 90 vCPU-minutes."]}}